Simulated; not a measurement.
{"formula": "BeSe", "space_group": "P6_3mc", "property": "orbital make-up of the electronic states", "method": {"name": "r²SCAN, with Löwdin's projections of the states", "program": "our DFT code", "known_error": "In our tests on 61 crystals, our DFT code and VASP agreed within 0.05 eV on a centre and 1 point on a share nine times in ten, but another choice of orbitals often changes a share by 10 to 60% of itself, and typically moves a centre by 0.1 eV, or by 0.3 for an early metal's d and 0.7 for a metal's p."}, "notes": ["Our DFT code projects the states on free atoms' orbitals, made orthogonal by Löwdin's method, and our own script averages over energy, so counts and shares are approximate.", "A shell's centre is the mean energy of the middle 80% of its filled states, over all its element's atoms, and its marks are the means around their 10% and 90% points. Its count includes its share of the bonds, so a formally empty shell has one too.", "Energies are from the valence-band top, and states are counted down to −17 eV. A shell may have gaps between its marks, so its centre is a mean and needn't be a level. Weight in a distant band can pull a mark far out, and the centre too.", "The shares of the highest filled and the lowest empty state are means over any states that are degenerate with them. Those within 0.3 eV can differ, since a flatter band nearby can outweigh that state.", "These states are calculated without spin–orbit coupling, which would split Se 4p.", "The remaining notes are on the crystal's structure and ground state.", "The gap in r²SCAN is typically 20 to 30% too narrow, by our tests."], "caution": "Some of these results are doubtful; see the notes after them.", "values": {"filled_shells": {"Se 4p": {"electrons_per_atom": 4.3, "centre_eV": -2.86, "lower_mark_eV": -5.1, "upper_mark_eV": -1.1}}, "shares_within_0.3_eV_of_the_valence_band_top_percent": {"Se 4p": 90, "the rest": 10}, "shares_within_0.3_eV_of_the_conduction_band_bottom_percent": {"Se 4p": 6, "the rest": 94}, "shares_of_the_highest_filled_state_percent": {"Se 4p": 93, "the rest": 7}, "shares_of_the_lowest_empty_state_percent": {"Se 4p": 18, "the rest": 82}}, "structure": {"cell": {"a": 3.64, "c": 6.004}, "sites": [["Be", "2b", "1/3", "2/3", 0], ["Se", "2b", "1/3", "2/3", 0.3738]], "relaxed_in": "r²SCAN", "starting_structure": "a calculated one from the Alexandria database"}, "ground_state": {"method": "r²SCAN", "program": "our DFT code", "energy_above_hull_meV_per_atom": 7, "magnetic_order": "none"}, "notes_on_the_results": {"notes": ["The rest of the states lies in shells that aren't named, such as most elements' outer s, or in no orbital, as between the atoms. At the conduction-band bottom it is so large that the named shells are a poor description.", "The remaining notes are on the crystal's structure and ground state.", "The crystal lies 7 meV per atom above another structure of this formula, one from the Materials Project in space group F-43m."]}, "run_times": {"this_property": ["Our DFT code, r²SCAN single point with density of states (4 atoms, 256 k-points, 2,916-point k-mesh for the density of states): 16 s on 4 vCPUs (Intel Xeon)."]}}